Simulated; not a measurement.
{"formula": "CaY2Ir2", "space_group": "P4/mbm", "property": "plasma frequency and Fermi velocity", "method": {"name": "r²SCAN", "program": "The DFT code and BoltzTraP2 26.3.1", "known_error": "In our tests on 28 metals, its plasma frequencies missed the measured ones by 13% in the median and were mostly too high, most of all in the magnets Fe and FeSn, at 1.7 and 2.6 times the measured."}, "notes": ["BoltzTraP2 interpolated the bands from 1530 irreducible k-points. The sums over the Fermi surface are at 300 K, without spin–orbit coupling. The plasma frequency is Drude's, unscreened. All electrons are taken to have one mean free path λ, which isn't calculated. Correlations that make electrons heavier are left out."], "values": {"plasma_frequency_eV": 3.06, "rms_fermi_velocity_1e5_m_per_s": 4.0, "resistivity_times_mean_free_path_1e-16_ohm_m2": 23.6, "lowest_plasma_frequency_eV": 2.45, "highest_plasma_frequency_eV": 4.01, "resistivity_times_mean_free_path_along_best_axis_1e-16_ohm_m2": 15.0, "resistivity_times_mean_free_path_along_worst_axis_1e-16_ohm_m2": 33.2}, "structure": {"cell": {"a": 7.85, "c": 3.693}, "sites": [["Ca", "2a", 0, 0, 0], ["Y", "4h", 0.152, 0.652, 0.5], ["Ir", "4g", 0.3586, 0.8586, 0]], "relaxed_in": "r²SCAN", "starting_structure": "a calculated one from the Alexandria database"}, "ground_state": {"method": "r²SCAN", "program": "dft", "energy_above_hull_meV_per_atom": 80, "magnetic_order": "none"}, "notes_on_the_results": {"notes": ["The plasma frequency is 2.45 eV in the ab plane and 4.01 along c, with a root mean square of 3.06. On their own k-mesh, these sums have 0.51 states per eV and atom at the Fermi level.", "The resistivity times λ is 33.2 × 10⁻¹⁶ Ω m² in the ab plane and 15.0 along c, with a harmonic mean of 23.6."]}, "run_times": {"this_property": ["r²SCAN single point with band energies (10 atoms, 192 k-points, bands at 48 k-points): 19 s on 4 vCPUs (AMD EPYC).", "r²SCAN single point with band energies, 9 runs (10 atoms, 192 k-points): from 9 s (bands at 100 k-points) to 24 s (bands at 765 k-points) on 16 vCPUs (AMD EPYC), summing to 2.5 min.", "BoltzTraP2, band interpolation and Boltzmann transport, 5 runs (10 atoms, 8 bands): from 3 s (48 irreducible k-points) to 18 s (1,530 irreducible k-points) on 4 vCPUs (Intel Xeon), summing to 32 s.", "Together these used 44 vCPU-minutes."]}}